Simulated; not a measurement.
{"formula": "AgTaS3", "space_group": "Cmcm", "property": "surface energy and work function", "of": {"face": "(0 0 1)", "termination": "half a plane of Ag, with S at 0.55 Å beneath it as cut"}, "method": {"name": "r²SCAN on a slab", "program": "dft", "known_error": "In our r²SCAN tests, work functions were 0.2 eV too low on average and up to 0.7 (37 faces of 16 crystals), and five elements' mean surface energies within 21% of measurement; compounds' are untested."}, "notes": ["The surface stress is rough: in our test on one face of a metal, it went from 0.8 to 1.9 N/m with the mesh and the thickness.", "The cut leaves half of one plane on each side, and a face that ends in a whole plane can have very different values.", "The cut breaks 12.5 Ag–S (2.44 to 3.03 Å) and 8.4 Ta–S (2.65 Å) bonds per nm², for the two new faces together.", "The slab is bare and stoichiometric. A learned potential (PET-OMat) chose its cut and starting positions, from which r²SCAN relaxed it. A reconstruction may have been missed, and no other thickness was tried.", "The values leave out spin–orbit coupling.", "The remaining notes are on the crystal's structure and ground state.", "A real form can lie above another if it is made at high pressure or temperature. DFT can also misrank two forms, as r²SCAN puts rutile above anatase, and hcp Co above bcc.", "r²SCAN puts Cu's and Ag's filled d levels too high, so such a compound's gap is typically 0.6 to 1.1 eV too narrow, and can close."], "caution": "Some of these results are doubtful; see the notes after them.", "values": {"surface_energy_J_per_m2": 0.26, "work_function_eV": null, "tensile_surface_stress_averaged_over_directions_N_per_m": 1.7, "outer_atoms_move_out_from_slab_middle_A": {"Ag": -1.11}}, "structure": {"cell": {"a": 3.387, "b": 14.139, "c": 7.781}, "sites": [["Ag", "4a", 0, 0, 0], ["Ta", "4c", 0, 0.2627, 0.25], ["S", "4c", 0, 0.8962, 0.25], ["S", "8f", 0, 0.3266, 0.5707]], "relaxed_in": "r²SCAN", "starting_structure": "a measured one from the Crystallography Open Database", "slab": {"atoms": 40, "thickness_A": 15.6, "surface_cell": {"a": 6.77, "b": 7.27, "gamma": 76.5}}}, "ground_state": {"method": "r²SCAN", "program": "dft", "energy_above_hull_meV_per_atom": 11, "magnetic_order": "none"}, "notes_on_the_results": {"notes": ["The crystal has next to no gap, but the slab has one of 0.51 eV, and its Fermi level is taken at the middle of that. So its levels are unreliable, and aren't given as values.", "Relaxing moves Ag atoms by up to 1.5 Å, so the values are of a face that has rearranged, and may no longer end as it was cut.", "The atoms of so soft a crystal can stay where the learned potential left them, with forces under the limit, so the outer atoms' moves are unsure.", "The remaining notes are on the crystal's structure and ground state.", "The crystal lies 11 meV per atom above another structure of this formula, one from our own calculations in space group P-1."]}, "run_times": {"this_property": ["The learned potential PET-OMat, first guess at the structure, which DFT may not use (10 atoms): 9 s on 4 vCPUs (AMD EPYC).", "The learned potential PET-OMat, screening and relaxations of candidate slabs, 3 runs (at most 112 atoms): from 80 s (1 face) to 5.7 min (14 faces) on 16 vCPUs, summing to 8.9 min.", "r²SCAN relaxation in a fixed cell, 3 runs (cell with vacuum): from 52 s (40 atoms, 33 k-points, 6 steps) to 2.4 min (60 atoms, 24 k-points, 8 steps) on 16 vCPUs (AMD EPYC), summing to 4.4 min.", "r²SCAN single point, 6 runs: from 24 s (20 atoms, 576 k-points) to 1.7 min (60 atoms, 48 k-points, cell with vacuum) on 16 vCPUs (AMD EPYC), summing to 5.9 min.", "r²SCAN single point with band energies, 2 runs (40 atoms, 64 k-points, cell with vacuum): 74 s (bands at 20 k-points) and 77 s (bands at 23 k-points) on 16 vCPUs (AMD EPYC).", "Together these used 5.8 vCPU-hours.", "These runs were for 3 cuts of its faces together."]}}